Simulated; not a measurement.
{"formula": "Pb2Pd(SeO3)2Cl2", "space_group": "P2_1/c", "property": "dielectric response", "method": {"name": "r²SCAN perturbation theory, at 0 K", "program": "dft", "known_error": "In our tests of r²SCAN on salts of Pb or Bi, without spin–orbit coupling, the static permittivity was typically 17% from the measured one and up to 68% (12 crystals), and no electronic permittivity under 10 was compared with a measurement."}, "notes": ["The indices and the reflectance, at normal incidence, hold well below the gap and above the vibrations, and the polarisability is by Clausius and Mossotti's relation. A single permittivity is a mean over directions, and the single index and the reflectance follow from the mean electronic permittivity. The principal indices are listed lowest first, and the birefringence is their spread.", "Tensors have x along a and y in the plane of a and b, and a Born tensor is that of the atom at its site's listed position, with a row for each direction of the field. An element's sites are numbered in the structure's order.", "The listed frequencies are harmonic, at Γ and transverse, with each degenerate set given once. Stability away from Γ wasn't calculated.", "The remaining notes are on the crystal's structure and ground state.", "In our tests on compounds of Rh, Ir, Pd, Pt or Au with oxygen or a halogen, the gap in r²SCAN was typically 30 to 50% narrower than HSE06's, which may itself be too wide."], "values": {"static_permittivity": 14.1, "electronic_permittivity": 4.43, "ionic_permittivity": 9.66, "refractive_index": 2.1, "principal_refractive_indices": [2.074, 2.117, 2.123], "birefringence": 0.049, "reflectance_below_the_gap": 0.127, "electronic_polarisability_Å3_per_formula_unit": 30.6, "static_permittivity_tensor": [[14.3, 0, -3.5], [0, 13.2, 0], [-3.5, 0, 14.8]], "electronic_permittivity_tensor": [[4.35, 0, -0.09], [0, 4.48, 0], [-0.09, 0, 4.46]], "born_charges_e": [{"site": "Pb", "mean": 3.48, "tensor": [[3.12, 0.19, -0.14], [0.69, 3.44, -0.27], [-0.11, 0.22, 3.89]]}, {"site": "Pd", "mean": 1.27, "tensor": [[0.82, 1.31, 0.2], [0.97, 1.49, 0.24], [0.1, 0.61, 1.52]]}, {"site": "Se", "mean": 2.83, "tensor": [[3.64, 0.18, -0.31], [-0.19, 2.84, -0.73], [-0.18, -0.91, 2.0]]}, {"site": "Cl", "mean": -1.2, "tensor": [[-1.14, -0.05, 0.14], [-0.06, -1.09, -0.32], [0.11, -0.13, -1.36]]}, {"site": "O1", "mean": -1.69, "tensor": [[-2.04, 1.28, 0.36], [0.85, -1.78, 0.26], [-0.2, 0.64, -1.26]]}, {"site": "O2", "mean": -1.97, "tensor": [[-2.13, 1.36, -0.11], [0.77, -2.01, 0.5], [0.41, -0.21, -1.78]]}, {"site": "O3", "mean": -2.08, "tensor": [[-1.86, -0.84, -0.04], [-1.07, -2.14, -1.26], [-0.08, -0.66, -2.25]]}], "infrared_active_frequencies_cm-1": [36, 43, 57, 62, 64, 74, 82, 90, 92, 97, 107, 113, 119, 129, 138, 153, 158, 161, 164, 182, 182, 213, 215, 305, 306, 321, 323, 350, 355, 400, 402, 557, 559, 662, 665, 690, 711, 793, 796], "permittivity_that_each_adds": [0.3, 1.1, 0.08, 0.44, 0.18, 2.13, 0.24, 1.19, 0.94, 0.11, 0.06, 0.78, 0.0, 0.03, 0.24, 0.01, 0.17, 0.06, 0.0, 0.0, 0.13, 0.04, 0.0, 0.03, 0.03, 0.12, 0.1, 0.02, 0.2, 0.09, 0.14, 0.11, 0.0, 0.19, 0.03, 0.13, 0.18, 0.02, 0.01], "other_optical_frequencies_cm-1": [46, 48, 58, 58, 70, 70, 76, 90, 93, 109, 112, 119, 123, 128, 134, 141, 159, 167, 181, 191, 287, 288, 297, 299, 344, 344, 393, 394, 512, 534, 688, 694, 727, 748, 793, 795], "highest_polar_longitudinal_frequency_cm-1": 802}, "structure": {"cell": {"a": 8.354, "b": 5.285, "c": 13.144, "beta": 124.04}, "sites": [["Pb", "4e", 0.3365, 0.0591, 0.8063], ["Pd", "2a", 0, 0, 0], ["Se", "4e", 0.2894, 0.0371, 0.5258], ["Cl", "4e", 0.0593, 0.5844, 0.6903], ["O", "4e", 0.1723, 0.2003, 0.5807], ["O", "4e", 0.4309, 0.2348, 0.0242], ["O", "4e", 0.4391, 0.6152, 0.1621]], "relaxed_in": "r²SCAN", "starting_structure": "a calculated one from the Materials Project"}, "ground_state": {"method": "r²SCAN", "program": "dft", "energy_above_hull_meV_per_atom": 0, "magnetic_order": "none"}, "notes_on_the_results": {"notes": ["Of the 9.66 that the ions add to the mean permittivity, 2.13 comes from the vibration at 74 cm⁻¹ (kinetic energy 49% Pb, 26% Pd and 15% Cl), 1.19 from that at 90 cm⁻¹ (45% Pb, 17% Se, 16% O and 13% Cl) and 1.10 from that at 43 cm⁻¹ (75% Pb and 12% Se). The lowest vibration that adds 0.1 or more is at 36 cm⁻¹ (57% Pb, 17% Se and 11% Pd), and adds 0.30. The polar vibrations' mean frequency, weighted by what each adds and taken over inverse squares, is 73 cm⁻¹.", "The lowest optical vibration's kinetic energy is 57% Pb, 17% Se and 11% Pd, and the highest one's 90% O.", "The structure's symmetry forbids piezoelectricity."]}, "run_times": {"this_property": ["r²SCAN DFPT Γ-point phonons, permittivity and Born charges with their ground state (26 atoms, 36 k-points, further k-points of its own for the field's response): 2.9 min on 16 vCPUs (Intel Xeon)."]}}